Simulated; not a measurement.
{"formula": "CaAlTaO5", "space_group": "C2/c", "property": "effective masses", "method": {"name": "r²SCAN without spin–orbit coupling or phonons, as the bare bands' conductivity masses, averaged over each edge's carriers at 300 K", "program": "The DFT code and BoltzTraP2 26.3.1"}, "notes": ["A carrier's mass is the harmonic mean over directions.", "The distance to the next band is the least at one k-point, among the states within 0.1 eV of the edge.", "Spin–orbit coupling on its heavy atoms can change the masses markedly.", "Coordinates of k are in the reciprocal axes of the conventional cell.", "The remaining notes are on the crystal's structure and ground state.", "In a wide-gap oxide of Ti, V, Nb, Ta, Mo or W, the gap in r²SCAN is typically 0 to 15% below the measured edge of absorption, by our tests."], "caution": "Some of these results are doubtful; see the notes after them.", "structure": {"cell": {"a": 6.718, "b": 8.938, "c": 7.368, "beta": 114.4}, "sites": [["Ca", "4e", 0, 0.3325, 0.25], ["Al", "4e", 0, 0.6835, 0.25], ["Ta", "4a", 0, 0, 0], ["O", "4e", 0, 0.0744, 0.25], ["O", "8f", 0.1038, 0.2038, 0.6128], ["O", "8f", 0.1913, 0.4418, 0.9127]], "relaxed_in": "r²SCAN", "starting_structure": "a calculated one from the Materials Project"}, "values": {"electron_mass_mₑ": 1.2, "electron_masses_by_direction_mₑ": {"at 12° from c": 0.53, "at 12° from the normal to the bc plane": 2.4, "along b": 3.5}, "electron_density_of_states_mass_mₑ": 1.6, "effective_density_of_conduction_states_at_300_K_per_cm3": 5.2e+19, "conduction_bottom_at": "Γ", "distance_to_the_next_conduction_band_eV": 0.1, "hole_mass_mₑ": 3.1, "hole_masses_by_direction_mₑ": {"at 5° from the normal to the bc plane": 2.2, "at 5° from c": 2.6, "along b": 7.2}, "hole_density_of_states_mass_mₑ": 5.0, "effective_density_of_valence_states_at_300_K_per_cm3": 2.8e+20, "valence_top_at": "near k = (0.32, 0.01, −0.18)", "distance_to_the_next_valence_band_eV": 0.11}, "ground_state": {"method": "r²SCAN", "program": "dft", "energy_above_hull_meV_per_atom": 6, "magnetic_order": "none"}, "notes_on_the_results": {"on_the_method": {"known_error": "We have no test on bands as narrow as its holes', whose masses depend strongly on the functional, and whose real carriers often hop as small polarons, while in our tests the electrons' masses of 12 semiconductors were 8% off HSE06's."}}, "run_times": {"this_property": ["r²SCAN single point with band energies, 5 runs (16 atoms, 48 k-points): from 5 s (bands at 86 k-points) to 21 s (bands at 287 k-points) on 16 vCPUs, summing to 56 s.", "r²SCAN single point with band energies (16 atoms, 48 k-points, bands at 1 k-point): 6 s on 4 vCPUs (AMD EPYC).", "BoltzTraP2, band interpolation and Boltzmann transport (16 atoms, 6 bands, 599 irreducible k-points): 11 s on 4 vCPUs (AMD EPYC).", "Together these used 16 vCPU-minutes."]}}